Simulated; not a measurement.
{"formula": "NaMoO3F", "space_group": "P2_1/m", "property": "spin–orbit splittings at the band edges", "method": {"name": "r²SCAN with spin–orbit coupling", "program": "dft", "known_error": "In our tests on 11 semiconductors with no atom heavier than tellurium, r²SCAN's split-off energies were typically 5% under the measured ones (in Carrier and Wei, arXiv:cond-mat/0403409), while its gaps are usually too narrow, and its spin splittings have had only one test against measurement (Sakano et al., arXiv:1205.3005)."}, "notes": ["The bands, and so the gap, were made self-consistent with spin–orbit coupling, with no atom moved.", "The crystal has an inversion, which with time reversal keeps every level twofold, so no band's spins are split.", "Coordinates of k are in the reciprocal axes of the conventional cell.", "The remaining notes are on the crystal's structure and ground state.", "In a wide-gap oxide of Ti, V, Nb, Ta, Mo or W, the gap in r²SCAN is typically 0 to 15% below the measured edge of absorption, by our tests."], "structure": {"cell": {"a": 6.497, "b": 3.677, "c": 7.222, "beta": 110.73}, "sites": [["Na", "2e", 0.0989, 0.25, 0.2027], ["Mo", "2e", 0.3909, 0.25, 0.7807], ["O", "2e", 0.2045, 0.25, 0.547], ["O", "2e", 0.5953, 0.25, 0.1311], ["O", "2e", 0.6385, 0.25, 0.7445], ["F", "2e", 0.1331, 0.25, 0.8967]], "relaxed_in": "r²SCAN", "starting_structure": "a calculated one from the Materials Project"}, "values": {"r²SCAN_gap_without_the_coupling_eV": 3.66, "r²SCAN_gap_with_the_coupling_eV": 3.63, "valence_top_at": "zone-boundary point k = (0.5, 0, 0)", "conduction_bottom_at": "near k = (0.47, 0.36, −0.49)", "valence_spin_splitting_meV": 0, "valence_spin_splitting_coefficient_α_eV_Å": 0, "conduction_spin_splitting_meV": 0, "conduction_spin_splitting_coefficient_α_eV_Å": 0}, "ground_state": {"method": "r²SCAN", "program": "dft", "energy_above_hull_meV_per_atom": 0, "magnetic_order": "none"}, "notes_on_the_results": {"notes": ["Without the coupling, neither edge is a threefold level that lies clear of the other bands, so no split-off energy is given."]}, "run_times": {"this_property": ["r²SCAN+SOC single point with band energies (12 atoms, 54 k-points, with a search for the band edges over many further k-points): 7 s on 16 vCPUs (AMD EPYC)."]}}